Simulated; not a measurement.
{"formula": "BaSm2Sc2O7", "space_group": "P4_2/mnm", "property": "refractive index and optical absorption", "method": {"name": "r²SCAN by independent particles, moved to HSE06's gap, without excitons, local fields, phonons or spin–orbit coupling", "program": "our DFT code", "known_error": "We have no test with 4f electrons held in the core, and in our tests on 54 other crystals with direct gaps over 1.2 eV, it missed the refractive index measured below the gap by 3% on average."}, "notes": ["The 4f electrons of Sm are held in the core, so every transition from or to them is missing, and the real crystal can absorb light below these onsets.", "The remaining notes are on the crystal's structure and ground state.", "Sm is calculated as trivalent, with its 4f electrons held in the core, so their moment and levels are left out. Its PAW file is pslibrary's, regenerated with an added f projector that was set by agreement with VASP.", "The gap in r²SCAN is usually too narrow, but the 4f levels that are left out, above all Pr's and Tb's, can really lie inside a wide gap, and make the real one narrower still."], "structure": {"cell": {"a": 5.786, "c": 20.086}, "sites": [["Ba", "4f", 0.2391, 0.2391, 0], ["Sm", "8j", 0.2221, 0.2221, 0.1847], ["Sc", "8j", 0.2416, 0.2416, 0.3968], ["O", "4e", 0, 0, 0.0945], ["O", "4e", 0, 0, 0.3683], ["O", "4g", 0.2855, 0.7145, 0], ["O", "8h", 0, 0.5, 0.1157], ["O", "8j", 0.3177, 0.3177, 0.289]], "relaxed_in": "r²SCAN", "starting_structure": "a calculated one from the Materials Project"}, "values": {"refractive_index_at_long_wavelengths": 2.0, "electronic_permittivity": 4.02, "refractive_index_at_589_nm": 2.04, "birefringence_at_long_wavelengths": 0.006, "birefringence_at_589_nm": 0.006, "abbe_number": 41, "onset_of_direct_absorption_at_1_per_μm_eV": 5.86, "onset_above_band_gap_eV": 0.69, "onset_of_direct_absorption_at_10_per_μm_eV": 6.25, "direct_absorption_at_589_nm_per_μm": 0, "efficiency_of_an_ideal_solar_cell_0.5_μm_thick_by_direct_absorption_percent": 0.0}, "ground_state": {"method": "r²SCAN", "program": "our DFT code", "energy_above_hull_meV_per_atom": 0, "magnetic_order_without_4f_moments": "none"}, "notes_on_the_results": {"notes": ["Every transition is moved up by 1.09 eV, which makes the least direct gap 5.29 eV, as in HSE06. The band gap in HSE06 is 5.17 eV, and without phonons nothing is absorbed between the two.", "The transition across r²SCAN's least direct gap, at Γ, is weak: its Kane energy 2|p|²/m is 0.07 eV, as a mean over polarisations (0.11 across c and 0.00 along c). Several states lie at each end, and the Kane energy is summed over those at one end. The first transition at that point whose mean Kane energy is 1 eV or more lies 0.76 eV higher.", "Direct absorption that is under 1 per μm, but can still matter in a thick piece, begins at the least direct gap of 5.29 eV.", "Some polarisation reaches 1 per μm at 5.39 eV, and at 6.06 eV all of them do, a spread of 0.67 eV. By axis, it is first reached at 5.39 eV across c and 6.06 eV along c.", "Up to 12 eV, the mean ε₂, smoothed, has peaks of 5.7 at 7.6 eV and 7.0 at 9.1 eV.", "The onsets share the error of HSE06's gap. In our tests on crystals other than halides to which it gave 4 to 6 eV, HSE06 missed 14 measured band gaps by 0.4 eV on average, nearly always too narrow, and 28 edges of absorption by as much, either way."]}, "run_times": {"this_property": ["Our DFT code, HSE06 single point (48 atoms, 16 k-points): 3.3 min on 32 vCPUs (Intel Xeon).", "Our DFT code, r²SCAN single point with independent-particle optics, 2 runs (48 atoms, 32 k-points): 43 s (1 k-point for the optics, 182 empty bands) and 19 min (243 empty bands) on 16 vCPUs (AMD EPYC).", "Together these used 7.0 vCPU-hours."]}}